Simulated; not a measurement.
{"formula": "V4OF11", "space_group": "P1", "property": "relaxed structure and formation energy", "method": {"name": "r²SCAN+U (U = 1 eV on V)", "program": "dft", "known_error": "On oxides and halides with a U in our tests, it missed measured formation enthalpies by 0.03 eV per atom and volumes by 1% on average. Its competing phases and elements may have used any of our builds. Put on one zero, their energies agreed within 0.13 meV per atom in nine of ten, but about one magnetic run in fifty ended in another state."}, "notes": ["DFT took every step of the relaxation. No distortion of lower symmetry was looked for, except any that an order of spins or orbitals brings, so the crystal may be unstable against one.", "The hull is built from a list of measured and predicted phases of these elements, in the same method. Most of those were relaxed by a learned potential and then loosely by DFT, which in a few left the potential's cell as it was.", "The energies of the metals with a U, and of O₂, F₂ and Cl₂, each have a shift that is fitted to measured formation enthalpies.", "In our tests on fluorides of Cr and Co, the method favoured the metal's higher valence by about 0.2 eV per metal atom, which bears on the energy above the hull.", "A label such as V1 counts that element's sites, in the structure's order.", "The formation energy is relative to V's fitted energy, O₂'s fitted energy and F₂'s fitted energy.", "In our tests on five chlorides and bromides, the gap in r²SCAN with a U was up to 1.5 eV too narrow. We have tested no fluoride, whose gap may be several eV too narrow.", "r²SCAN+U can choose the wrong magnetic order, or give one to a crystal that really has none."], "caution": "Some of these results are doubtful; see the notes after them.", "structure": {"cell": {"a": 5.121, "b": 5.347, "c": 16.905, "alpha": 88.57, "beta": 81.6, "gamma": 61.37}, "sites": [["V", "1a", 0, 0, 0], ["V", "1a", -0.0014, 0.5124, 0.5009], ["V", "1a", 0.2483, 0.3703, 0.1281], ["V", "1a", 0.2541, 0.8864, 0.6265], ["V", "1a", 0.4743, 0.782, 0.2471], ["V", "1a", 0.5068, 0.263, 0.7518], ["V", "1a", 0.7435, 0.1385, 0.3754], ["V", "1a", 0.7467, 0.6182, 0.8676], ["O", "1a", 0.2951, 0.0506, 0.1922], ["O", "1a", 0.6813, 0.4722, 0.7937], ["F", "1a", 0.1786, 0.2213, 0.0376], ["F", "1a", 0.184, 0.4218, 0.8409], ["F", "1a", 0.1861, 0.7192, 0.5372], ["F", "1a", 0.1871, 0.9127, 0.343], ["F", "1a", 0.2276, 0.6958, 0.0641], ["F", "1a", 0.2664, 0.5726, 0.6894], ["F", "1a", 0.2465, 0.187, 0.5632], ["F", "1a", 0.3019, 0.361, 0.4093], ["F", "1a", 0.3202, 0.5351, 0.2171], ["F", "1a", 0.3242, 0.8549, 0.9104], ["F", "1a", 0.312, 0.0469, 0.7171], ["F", "1a", 0.6732, 0.1673, 0.09], ["F", "1a", 0.6944, 0.6595, 0.5932], ["F", "1a", 0.6956, 0.9514, 0.2875], ["F", "1a", 0.7239, 0.4447, 0.3112], ["F", "1a", 0.7487, 0.8406, 0.4412], ["F", "1a", 0.7387, 0.9461, 0.8129], ["F", "1a", 0.7638, 0.3276, 0.9411], ["F", "1a", 0.8111, 0.0993, 0.6613], ["F", "1a", 0.8115, 0.3049, 0.4653], ["F", "1a", 0.8224, 0.7883, 0.9602], ["F", "1a", 0.8249, 0.5805, 0.1635]], "relaxed_in": "r²SCAN+U (U = 1 eV on V)", "before_relaxation": {"source": "a calculated one from the Materials Project", "space_group": "P1", "cell": {"a": 5.059, "b": 5.325, "c": 16.788, "alpha": 88.27, "beta": 81.61, "gamma": 61.74}, "sites": [["V", "1a", 0, 0, 0], ["V", "1a", 0.0001, 0.516, 0.5], ["V", "1a", 0.2474, 0.368, 0.1278], ["V", "1a", 0.2547, 0.8912, 0.626], ["V", "1a", 0.4763, 0.7823, 0.2462], ["V", "1a", 0.5139, 0.2736, 0.7521], ["V", "1a", 0.7453, 0.1414, 0.3743], ["V", "1a", 0.7479, 0.6211, 0.8693], ["O", "1a", 0.2892, 0.0591, 0.1897], ["O", "1a", 0.6742, 0.4669, 0.7899], ["F", "1a", 0.1854, 0.2239, 0.0345], ["F", "1a", 0.1849, 0.4023, 0.8422], ["F", "1a", 0.1853, 0.7306, 0.5345], ["F", "1a", 0.189, 0.9164, 0.3436], ["F", "1a", 0.2339, 0.6975, 0.0645], ["F", "1a", 0.253, 0.5837, 0.6884], ["F", "1a", 0.255, 0.1944, 0.5626], ["F", "1a", 0.3037, 0.3651, 0.4068], ["F", "1a", 0.316, 0.5359, 0.2172], ["F", "1a", 0.3181, 0.8484, 0.9099], ["F", "1a", 0.328, 0.0515, 0.7162], ["F", "1a", 0.6793, 0.1684, 0.0902], ["F", "1a", 0.6958, 0.6645, 0.5936], ["F", "1a", 0.6993, 0.9607, 0.2835], ["F", "1a", 0.7327, 0.4512, 0.3099], ["F", "1a", 0.7444, 0.8382, 0.4388], ["F", "1a", 0.7545, 0.9356, 0.8111], ["F", "1a", 0.7572, 0.3159, 0.9397], ["F", "1a", 0.8129, 0.1171, 0.6582], ["F", "1a", 0.8128, 0.3036, 0.4661], ["F", "1a", 0.8212, 0.7772, 0.9627], ["F", "1a", 0.8219, 0.5869, 0.1593]]}}, "values": {"formation_energy_eV_per_atom": -3.116, "energy_above_hull_meV_per_atom": 0, "band_gap_eV": 1.23, "density_g_per_cm3": 3.55, "volume_Å3_per_atom": 12.55, "magnetic_order": "ferromagnetic", "kind_of_order_is_decided_in_this_method": false, "net_moment_μB_per_formula_unit": 7.0, "dimensions_of_bonding": 3, "is_polar": true, "nearest_neighbours_Å": {"V–O": 1.64, "V–F": 1.9}, "neighbours": {"V1, V2, V4 and V7": "6 F at 1.90 to 1.99 Å [VF₆ octahedron]", "V3 and V6": "5 F at 1.90 to 2.00 Å and 1 O at 1.93 Å [VF₅O octahedron, angles 88 to 95°]", "V5 and V8": "1 O at 1.64 Å and 5 F at 1.91 to 2.04 Å [VOF₅ octahedron, uneven bonds, angles 82 to 99°]", "O1 and O2": "2 V (1 at 1.64 and 1 at 1.93 Å) (152 to 155° apart)", "F1, F2, F3, F4, F5, F6, F7, F8, F9, F10, F11, F12, F13, F14, F15, F16, F17, F18, F19, F20, F21 and F22": "2 V at 1.90 to 2.04 Å (139 to 152° apart)"}, "shortest_distances_of_other_pairs_Å": {"V–V": 3.47}, "lowest_mixture_of_other_formulas": [{"formula": "VF3", "space_group": "R-3c", "share_of_atoms": 0.5, "formation_energy_eV_per_atom": -3.192}, {"formula": "V2OF5", "space_group": "C2", "share_of_atoms": 0.5, "formation_energy_eV_per_atom": -3.04, "structure_is_from": "the Materials Project"}], "energy_above_that_mixture_meV_per_atom": 0}, "notes_on_the_results": {"notes": ["Through its 0 to 1 O and 5 to 6 F, each V shares corners with 6 V (V–F/O–V 139 to 155°).", "Started from a learned potential's guess instead, DFT ends with 1 of the 32 atoms over 0.15 Å from the places that are given, by up to 0.20 Å for O. That is 8 meV lower for all 32 atoms together.", "Another structure of this formula, one from the Materials Project in space group C2, lies 1 meV per atom below the crystal, which counts as a tie, and has nearly the same volume.", "The magnetic order is undecided, since the lowest states are too close to rank with confidence.", "Occupations of the d shells' natural orbitals, out of 1 for each spin, with U = 1 eV on V: V1, majority 0.98 × 2, 0.20, 0.18, 0.13 and minority 0.17, 0.16, 0.09, 0.07 × 2; V2, majority 0.98, 0.97, 0.21, 0.18, 0.14 and minority 0.18, 0.16, 0.09, 0.07, 0.06; V3, majority 0.94 × 2, 0.22, 0.20, 0.14 and minority 0.19, 0.18, 0.09, 0.07 × 2; V4, majority 0.98 × 2, 0.22, 0.17, 0.14 and minority 0.18, 0.16, 0.09, 0.07, 0.06. Other sites are left out.", "The electrons with a U may settle in several states, and this is the lowest that a search found in this cell.", "Whether the band gap is direct is left open, since the calculated cell is nearly 4 copies of a smaller one, whose bands it folds together."]}, "run_times": {"relaxation_and_ground_state": ["The learned potential PET-OMat, first guess at the structure, which DFT may not use (32 atoms): 17 s on 4 vCPUs (AMD EPYC).", "r²SCAN+U single point, 126 runs: from 19 s (32 atoms, 16 k-points, spin-polarised, light settings) to 8.6 min (32 atoms, 112 k-points, spin-polarised) on 16 vCPUs, summing to 4.3 h.", "r²SCAN+U search for the lowest filling of the orbitals, 4 runs (32 atoms, 9 k-points, spin-polarised, light settings): 2.6 to 52 min each on 4 vCPUs (Intel Xeon), summing to 74 min.", "r²SCAN+U relaxation, 23 runs (spin-polarised): from 62 s (32 atoms, 30 k-points, 2 steps) to 21 min (64 atoms, 18 k-points, 21 steps) on 16 vCPUs, summing to 2.8 h.", "r²SCAN+U relaxation, 2 runs (32 atoms, 30 k-points, spin-polarised): 20 min (7 steps) and 52 min (18 steps) on 32 vCPUs (Intel Xeon).", "r²SCAN+U single point, 4 runs (32 atoms, 112 k-points, spin-polarised): 11 to 15 min each on 32 vCPUs (Intel Xeon), summing to 56 min.", "r²SCAN+U single point with band energies, 2 runs (32 atoms, 112 k-points, spin-polarised): 2.1 min (bands at 22 k-points) and 3.3 min (bands at 69 k-points) on 16 vCPUs (Intel Xeon).", "Together these used 188 vCPU-hours."]}}